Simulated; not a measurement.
{"material": "amorphous SiO₂/largely crystalline HfO₂ with an oxide layer of 75% V and 25% Tc", "family": "dipole layers between amorphous silica and largely crystalline hafnia", "design": {"dopant": "Tc", "codopant": "V", "share": 75}, "added_cations_1e14_per_cm2": {"Tc": 1.81, "V": 5.44}, "method": "Learned potentials made this structure. NEP89 quenched the two films, and PET-MAD relaxed them, and then, with every mass set to 25 u, melted the middle of the stack at 5000 K, held it at 3200 K for 4.5 ps, cooled it to 1400 K in 9 ps and then to 100 K, and relaxed it. r²SCAN at 500 eV (PAW, Γ point, dipole correction) then relaxed it for up to 12 steps, towards 0.12 eV/Å. Atoms tagged 0 stayed where the potentials put them, and those tagged 2 moved as one body. The undoped stacks' and crystalline oxides' values were calculated beforehand in the DFT code, with the same PAW files. A threshold shift is the vacuum step of a blank, which is the same stack with a layer of HfO₂, less this stack's. In trials with Tc alone, no chain of bonds joined the silica to the hafnia in 8 of 11 cells. The shift of such a cell is that of two separate faces with the oxide between them, and not of a bonded gate stack.", "check_against_measurements": "This method missed its check: for six elements, differences between mean shifts were 0.32 V off, where 0.25 was allowed and predicting no change gives 0.44. That supports a large change's direction, and not its size. The other quantities are unchecked. No measured shift was compared for Tc. No measured shift was compared for V.", "limits": "There is no silicon channel, gate metal or fixed charge, and the layer was put at the interface by hand. The potentials have no explicit long-range electrostatics. PET-MAD's energies favour large dipoles more than r²SCAN's do, so it probably exaggerates differences between layers. The slab's free faces can set its gap. The melt's height is fixed by an assumed volume for each oxide, which the added thickness mostly repeats.", "note": "This is one small glass. Its step scatters from glass to glass by 0.6 to 1.2 V, depending on the layer, so only the mean of many is a prediction. A state's shares are as the DFT code divides it among the atoms, and another division would give other shares.", "zero_of_the_shifts": "The blank only adds HfO₂ to HfO₂, which should shift nothing, yet its vacuum step lies 0.26 ± 0.05 V from that of the stack with no layer, for an unknown cause. So the zero of these shifts is unsure by about that much, and those from the blank were mostly more negative than the measured ones. This layer's mean shift is negative from the blank and positive from the stack with no layer, so the calculation doesn't show which way it moves a threshold.", "left_out_of_the_mean_because": "the gap was under 0.2 eV", "r2SCAN": {"vacuum_step_hafnia_less_silica_eV": 0.49, "slab_gap_eV": 0.048, "highest_filled_state_shares": {"Si": 0.0, "O": 0.95, "Hf": 0.05, "V": 0.0, "Tc": 0.0}, "lowest_empty_state_shares": {"Si": 0.01, "O": 0.46, "Hf": 0.0, "V": 0.04, "Tc": 0.48}, "threshold_shift_V": -2.106, "largest_force_left_eV_per_angstrom": 0.141, "dopants": {"Tc": {"effective_coordination_number": 3.78, "oxygen_bond_angstrom": 1.727, "share_of_its_oxygens_on_Si": 0.12, "share_of_its_oxygens_on_Hf": 0.25}, "V": {"effective_coordination_number": 4.06, "oxygen_bond_angstrom": 1.728, "share_of_its_oxygens_on_Si": 0.24, "share_of_its_oxygens_on_Hf": 0.6}}, "Si_O_Si_bridges": 44, "oxygens_on_one_Si": 8, "O_O_bonds": 0}, "structure_from_the_learned_potentials": {"cell_angstrom": [10.5, 10.5, 30.0], "elements": "Si O Si O O O O O O Si O O O O Si Si O Si O Si O O O O Si O Si Si O O Si O O Si Si Si O O O Si O Si O O O Si Si Si Si O O O O O O O O O O O Si Si O O Si O O Si O O O O Hf O O O O O O O O O O O Hf Hf Hf O Hf O O O O O Hf Hf O O Hf O Hf O O O Hf O O O O Hf Hf O O Hf O O O O Hf Hf O O Hf Hf O O Hf O O Hf O O O Hf Hf O O O Hf O Hf O Hf O O O O O O O V O O O V O O O O Tc V O O V V O O O O O O Tc O V", "tags": "111010101100101011100001100001100000100110101101111001101110001000011100111121222112111212221112212122221211222122212111211211122111122112212222111111111111111111111111111111", "positions_angstrom": [[6.736, 9.102, 10.645], [10.131, 0.975, 9.808], [0.871, 9.543, 12.602], [9.895, 1.526, 5.932], [8.126, 4.289, 12.778], [2.95, 8.216, 5.21], [2.911, 6.658, 11.711], [3.954, 6.67, 8.634], [9.858, 3.025, 11.322], [9.68, 1.396, 11.316], [7.539, 0.433, 5.163], [5.524, 9.154, 5.135], [5.316, 5.681, 10.915], [8.316, 4.594, 7.575], [7.157, 0.402, 12.879], [4.426, 3.384, 8.458], [3.703, 1.596, 12.229], [7.228, 4.747, 8.744], [1.895, 2.121, 10.279], [0.412, 2.685, 6.475], [1.203, 8.597, 7.121], [1.874, 0.763, 8.099], [1.94, 2.366, 6.058], [7.482, 6.321, 9.137], [8.679, 6.962, 10.071], [10.326, 4.081, 5.91], [7.068, 9.426, 5.605], [8.041, 10.284, 8.204], [0.317, 2.795, 8.104], [5.484, 8.533, 9.806], [2.954, 0.926, 13.546], [9.375, 7.399, 7.155], [2.1, 6.208, 6.704], [9.219, 7.242, 5.538], [4.06, 9.236, 5.864], [2.875, 1.327, 6.909], [1.866, 2.141, 13.903], [3.12, 4.274, 8.129], [8.546, 5.795, 5.212], [8.735, 4.232, 11.279], [6.238, 9.927, 11.947], [1.636, 7.568, 5.931], [7.816, 7.957, 11.052], [5.764, 4.244, 8.104], [7.634, 3.902, 10.092], [3.171, 2.646, 11.104], [8.265, 1.59, 6.04], [4.202, 8.243, 8.883], [2.026, 7.477, 10.572], [4.359, 3.008, 10.055], [7.544, 10.145, 9.701], [0.289, 7.352, 5.005], [3.415, 0.221, 5.865], [9.347, 5.708, 10.884], [2.891, 8.631, 9.797], [9.588, 9.929, 7.869], [2.606, 3.998, 11.898], [2.347, 10.028, 13.01], [8.188, 1.143, 11.87], [7.849, 1.303, 7.619], [10.303, 8.498, 7.918], [2.657, 5.803, 8.178], [1.641, 6.319, 9.427], [7.112, 9.356, 7.237], [8.732, 4.411, 6.031], [4.313, 8.902, 7.415], [8.168, 8.371, 5.003], [0.917, 1.651, 9.079], [0.983, 8.327, 11.505], [9.897, 7.877, 9.416], [4.19, 2.051, 7.555], [7.878, 3.098, 5.539], [4.472, 1.057, 16.66], [8.095, 0.169, 18.606], [0.777, 6.985, 18.312], [5.76, 6.279, 16.825], [0.755, 4.24, 24.996], [4.081, 5.811, 21.333], [4.256, 4.24, 24.996], [0.756, 9.489, 24.996], [9.508, 1.831, 22.986], [10.232, 9.649, 18.284], [9.567, 4.63, 20.056], [7.756, 9.488, 24.995], [6.215, 7.409, 20.914], [7.533, 4.424, 19.626], [7.76, 6.76, 16.897], [4.258, 9.489, 24.996], [2.706, 7.075, 20.917], [6.007, 9.806, 23.176], [6.005, 1.833, 22.987], [9.508, 9.806, 23.175], [8.065, 8.207, 20.894], [9.984, 2.166, 18.476], [10.307, 2.692, 20.323], [2.506, 8.338, 24.567], [4.253, 7.049, 24.934], [8.376, 6.399, 18.678], [9.507, 3.089, 24.569], [6.33, 1.567, 13.655], [4.257, 5.674, 23.466], [7.759, 4.239, 24.997], [7.759, 7.047, 24.936], [4.258, 1.799, 24.943], [9.203, 9.915, 20.321], [2.506, 4.558, 23.178], [4.326, 0.769, 21.257], [0.938, 6.064, 21.326], [9.508, 4.553, 23.174], [6.007, 3.088, 24.57], [9.508, 8.338, 24.567], [6.886, 4.055, 14.917], [0.757, 7.047, 24.94], [4.258, 0.427, 23.47], [2.501, 7.084, 22.982], [7.58, 3.532, 17.844], [0.758, 1.798, 24.942], [4.623, 9.81, 17.603], [8.486, 1.876, 17.261], [4.285, 9.927, 19.764], [2.508, 1.836, 22.988], [5.729, 0.836, 19.21], [9.537, 6.632, 20.712], [2.507, 3.09, 24.571], [1.736, 3.218, 20.252], [0.054, 0.724, 20.948], [3.536, 3.086, 19.548], [6.008, 4.556, 23.178], [6.008, 7.082, 22.984], [6.291, 1.71, 20.909], [0.035, 8.36, 20.39], [7.69, 0.298, 21.39], [4.323, 8.415, 21.146], [7.758, 0.424, 23.469], [0.756, 5.676, 23.466], [3.371, 1.67, 18.212], [8.027, 2.73, 20.562], [7.757, 1.797, 24.938], [0.758, 0.426, 23.47], [9.036, 2.832, 15.402], [7.759, 5.673, 23.467], [9.51, 7.081, 22.984], [6.007, 8.339, 24.566], [2.508, 9.81, 23.179], [2.578, 4.8, 14.435], [9.445, 0.284, 15.956], [6.068, 8.891, 19.444], [2.332, 9.154, 19.606], [6.526, 0.903, 16.735], [5.457, 3.417, 20.215], [1.686, 3.856, 13.525], [0.083, 9.021, 13.913], [3.578, 7.07, 18.776], [9.055, 8.072, 15.882], [8.852, 4.228, 14.494], [7.884, 9.901, 13.934], [7.611, 5.787, 21.34], [0.048, 4.354, 13.766], [0.115, 0.424, 12.199], [4.374, 5.698, 12.294], [4.704, 5.979, 18.184], [8.763, 5.544, 15.519], [1.888, 8.995, 16.898], [6.568, 9.96, 17.997], [9.243, 9.467, 14.981], [3.76, 0.565, 14.869], [4.886, 4.11, 13.052], [5.084, 6.766, 13.354], [3.857, 4.493, 18.157], [7.025, 8.653, 17.059], [4.716, 2.904, 15.598], [1.123, 8.647, 18.354], [5.911, 5.947, 19.424], [5.714, 3.115, 14.296]]}, "structure_after_r2SCAN": {"cell_angstrom": [10.5, 10.5, 30.0], "elements": "Si O Si O O O O O O Si O O O O Si Si O Si O Si O O O O Si O Si Si O O Si O O Si Si Si O O O Si O Si O O O Si Si Si Si O O O O O O O O O O O Si Si O O Si O O Si O O O O Hf O O O O O O O O O O O Hf Hf Hf O Hf O O O O O Hf Hf O O Hf O Hf O O O Hf O O O O Hf Hf O O Hf O O O O Hf Hf O O Hf Hf O O Hf O O Hf O O O Hf Hf O O O Hf O Hf O Hf O O O O O O O V O O O V O O O O Tc V O O V V O O O O O O Tc O V", "tags": "111010101100101011100001100001100000100110101101111001101110001000011100111121222112111212221112212122221211222122212111211211122111122112212222111111111111111111111111111111", "positions_angstrom": [[6.747, 9.095, 10.63], [10.166, 0.936, 9.798], [0.945, 9.65, 12.583], [9.895, 1.526, 5.932], [8.222, 4.305, 12.708], [2.95, 8.216, 5.21], [2.792, 6.73, 11.804], [3.954, 6.67, 8.634], [9.89, 3.038, 11.209], [9.724, 1.414, 11.292], [7.539, 0.433, 5.163], [5.524, 9.154, 5.135], [5.106, 5.804, 11.038], [8.316, 4.594, 7.575], [7.167, 0.414, 12.816], [4.426, 3.384, 8.458], [3.753, 1.602, 12.216], [7.218, 4.759, 8.734], [1.934, 2.091, 10.258], [0.412, 2.685, 6.475], [1.203, 8.597, 7.121], [1.874, 0.763, 8.099], [1.94, 2.366, 6.058], [7.464, 6.336, 9.12], [8.677, 6.97, 10.048], [10.326, 4.081, 5.91], [7.068, 9.426, 5.605], [8.041, 10.284, 8.204], [0.317, 2.795, 8.104], [5.529, 8.508, 9.769], [3.056, 1.024, 13.612], [9.375, 7.399, 7.155], [2.1, 6.208, 6.704], [9.219, 7.242, 5.538], [4.06, 9.236, 5.864], [2.875, 1.327, 6.909], [2.047, 2.35, 13.918], [3.12, 4.274, 8.129], [8.546, 5.795, 5.212], [8.777, 4.24, 11.202], [6.222, 9.96, 11.888], [1.636, 7.568, 5.931], [7.824, 7.951, 11.047], [5.764, 4.244, 8.104], [7.624, 3.914, 10.073], [3.22, 2.608, 11.069], [8.265, 1.59, 6.04], [4.232, 8.232, 8.876], [2.041, 7.534, 10.571], [4.408, 2.976, 10.034], [7.562, 10.137, 9.696], [0.289, 7.352, 5.005], [3.415, 0.221, 5.865], [9.381, 5.71, 10.803], [2.951, 8.65, 9.792], [9.588, 9.929, 7.869], [2.648, 3.988, 11.786], [2.376, 10.136, 13.13], [8.24, 1.127, 11.825], [7.849, 1.303, 7.619], [10.303, 8.498, 7.918], [2.657, 5.803, 8.178], [1.659, 6.359, 9.426], [7.112, 9.356, 7.237], [8.732, 4.411, 6.031], [4.313, 8.902, 7.415], [8.168, 8.371, 5.003], [0.928, 1.649, 9.078], [1.037, 8.522, 11.402], [9.897, 7.886, 9.409], [4.19, 2.051, 7.555], [7.878, 3.098, 5.539], [4.67, 1.247, 16.748], [8.245, 0.165, 18.36], [0.794, 7.089, 17.647], [5.818, 6.021, 16.507], [0.997, 4.318, 24.647], [4.408, 5.956, 21.01], [4.499, 4.318, 24.647], [0.998, 9.567, 24.648], [9.75, 1.908, 22.638], [10.49, 9.827, 17.992], [9.764, 4.627, 19.819], [7.998, 9.566, 24.647], [6.35, 7.483, 20.586], [7.708, 4.438, 19.425], [7.781, 6.656, 16.714], [4.5, 9.566, 24.647], [2.917, 7.098, 20.545], [6.249, 9.884, 22.828], [6.247, 1.911, 22.638], [9.75, 9.883, 22.827], [8.253, 8.23, 20.476], [10.17, 2.149, 18.313], [10.485, 2.687, 20.182], [2.748, 8.416, 24.218], [4.495, 7.126, 24.585], [8.574, 6.327, 18.399], [9.75, 3.167, 24.22], [6.362, 1.611, 13.546], [4.499, 5.751, 23.117], [8.001, 4.317, 24.648], [8.001, 7.125, 24.588], [4.5, 1.877, 24.595], [9.471, 9.901, 19.999], [2.748, 4.636, 22.829], [4.461, 0.994, 20.846], [1.166, 6.108, 20.987], [9.75, 4.631, 22.825], [6.249, 3.166, 24.221], [9.75, 8.416, 24.219], [7.138, 3.976, 14.88], [0.999, 7.125, 24.592], [4.5, 0.504, 23.122], [2.743, 7.162, 22.634], [7.749, 3.524, 17.618], [1.0, 1.876, 24.593], [4.784, 9.847, 17.3], [8.695, 1.882, 17.101], [4.341, 10.05, 19.385], [2.751, 1.914, 22.64], [5.82, 1.091, 18.732], [9.741, 6.635, 20.392], [2.749, 3.168, 24.222], [1.921, 3.233, 20.126], [0.345, 0.684, 20.694], [3.741, 2.801, 19.695], [6.25, 4.634, 22.83], [6.25, 7.159, 22.636], [6.568, 1.697, 20.552], [0.254, 8.312, 19.924], [7.952, 0.31, 21.059], [4.454, 8.517, 20.774], [8.0, 0.501, 23.12], [0.998, 5.753, 23.118], [3.363, 1.384, 18.313], [8.273, 2.721, 20.293], [7.999, 1.875, 24.59], [1.0, 0.504, 23.121], [9.347, 2.863, 15.251], [8.001, 5.75, 23.118], [9.752, 7.159, 22.636], [6.249, 8.416, 24.218], [2.75, 9.888, 22.83], [2.837, 5.164, 14.062], [9.564, 0.271, 15.751], [6.206, 9.172, 19.265], [2.577, 8.948, 19.151], [6.731, 0.884, 16.458], [5.752, 3.472, 20.132], [1.847, 4.007, 13.416], [0.085, 8.981, 13.763], [3.601, 6.672, 18.425], [9.063, 8.061, 15.742], [9.025, 4.235, 14.378], [7.87, 9.888, 13.843], [7.796, 5.85, 21.014], [0.23, 4.469, 13.55], [0.224, 0.566, 12.221], [4.261, 5.793, 12.488], [4.837, 5.662, 17.927], [8.965, 5.561, 15.358], [2.057, 9.139, 16.463], [6.727, 9.98, 17.702], [9.265, 9.441, 14.836], [3.882, 0.752, 14.925], [5.048, 4.217, 13.047], [5.012, 6.934, 13.423], [4.243, 4.062, 18.08], [7.057, 8.54, 16.926], [4.872, 3.033, 15.541], [1.281, 8.687, 17.883], [6.112, 6.017, 19.064], [5.867, 3.17, 14.244]]}, "run_times": ["melt and quench of 2 cells with the learned potential PET-MAD, 64 runs (174 atoms): 2,580 to 5,944 s each on 4 vCPUs (AMD EPYC, Intel Xeon).", "r²SCAN relaxation, 127 runs (174 atoms): 127 to 1,290 s each on 16 vCPUs (AMD EPYC, Intel Xeon).", "HSE06 single point, 4 runs (174 atoms): 1,443 to 2,003 s each on 16 vCPUs (Intel Xeon)."]}